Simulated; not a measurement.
{"material": "amorphous SiO₂/largely crystalline HfO₂ with an oxide layer of 75% La and 25% Sn", "family": "dipole layers between amorphous silica and largely crystalline hafnia", "design": {"dopant": "Sn", "codopant": "La", "share": 75}, "added_cations_1e14_per_cm2": {"La": 5.44, "Sn": 1.81}, "method": "Learned potentials made this structure. NEP89 quenched the two films, and PET-MAD relaxed them, and then, with every mass set to 25 u, melted the middle of the stack at 5000 K, held it at 3200 K for 4.5 ps, cooled it to 1400 K in 9 ps and then to 100 K, and relaxed it. r²SCAN at 500 eV (PAW, Γ point, dipole correction) then relaxed it for up to 12 steps, towards 0.12 eV/Å. Atoms tagged 0 stayed where the potentials put them, and those tagged 2 moved as one body. The undoped stacks' and crystalline oxides' values were calculated beforehand in the DFT code, with the same PAW files. A threshold shift is the vacuum step of a blank, which is the same stack with a layer of HfO₂, less this stack's.", "check_against_measurements": "This method missed its check: for six elements, differences between mean shifts were 0.32 V off, where 0.25 was allowed and predicting no change gives 0.44. That supports a large change's direction, and not its size. The other quantities are unchecked. No measured shift was compared for Sn.", "limits": "There is no silicon channel, gate metal or fixed charge, and the layer was put at the interface by hand. The potentials have no explicit long-range electrostatics. PET-MAD's energies favour large dipoles more than r²SCAN's do, so it probably exaggerates differences between layers. The slab's free faces can set its gap. The melt's height is fixed by an assumed volume for each oxide, which the added thickness mostly repeats.", "note": "This is one small glass. Its step scatters from glass to glass by 0.6 to 1.2 V, depending on the layer, so only the mean of many is a prediction. A state's shares are as the DFT code divides it among the atoms, and another division would give other shares.", "zero_of_the_shifts": "The blank only adds HfO₂ to HfO₂, which should shift nothing, yet its vacuum step lies 0.26 ± 0.05 V from that of the stack with no layer, for an unknown cause. So the zero of these shifts is unsure by about that much, and those from the blank were mostly more negative than the measured ones.", "threshold_shift_of_all_cells_V": {"mean": -0.511, "standard_error": 0.065, "cells": 123, "mean_from_the_stack_with_no_layer": -0.237}, "r2SCAN": {"vacuum_step_hafnia_less_silica_eV": -0.859, "slab_gap_eV": 3.693, "highest_filled_state_shares": {"Si": 0.0, "O": 0.89, "Hf": 0.02, "La": 0.09, "Sn": 0.0}, "lowest_empty_state_shares": {"Si": 0.03, "O": 0.56, "Hf": 0.04, "La": 0.08, "Sn": 0.29}, "threshold_shift_V": -0.537, "largest_force_left_eV_per_angstrom": 0.119, "dopants": {"La": {"effective_coordination_number": 5.32, "oxygen_bond_angstrom": 2.416, "share_of_its_oxygens_on_Si": 0.35, "share_of_its_oxygens_on_Hf": 0.54}, "Sn": {"effective_coordination_number": 4.88, "oxygen_bond_angstrom": 2.033, "share_of_its_oxygens_on_Si": 0.11, "share_of_its_oxygens_on_Hf": 0.56}}, "Si_O_Si_bridges": 43, "oxygens_on_one_Si": 9, "O_O_bonds": 0}, "structure_from_the_learned_potentials": {"cell_angstrom": [10.5, 10.5, 29.0], "elements": "Si O O Si O O O O O O O O O O Si O O O O Si O Si O Si O O O Si O O Si O Si Si O O O O O Si O O Si Si Si Si Si O O O O O O Si Si O O O Si Si Si Si O O O O O O Si Si O O O O Hf O O Hf Hf O O Hf O O O O O Hf Hf O O Hf Hf O O Hf O O O O O Hf O O O Hf Hf Hf O O Hf O O O Hf O O O O O O O O Hf O Hf Hf Hf Hf O O O O O O O O Hf Hf Hf Hf O O O La O O La La O O O O O O La La La Sn O O O Sn O O", "tags": "100111110011010010000000101011011001100100010100000110010011110011111001221221222221111112221121211121212221121212221122112211212111221212221111111111111111111111111", "positions_angstrom": [[5.348, 4.728, 9.627], [6.033, 1.217, 6.118], [3.886, 8.082, 8.433], [4.368, 2.903, 11.826], [9.607, 0.828, 14.036], [8.774, 8.539, 14.208], [10.434, 0.652, 9.526], [6.888, 4.434, 9.984], [4.447, 2.524, 7.844], [1.002, 2.716, 5.081], [7.522, 2.887, 14.615], [8.203, 3.252, 11.898], [8.086, 0.843, 7.803], [1.311, 7.793, 9.452], [3.244, 1.565, 8.374], [6.092, 9.52, 7.65], [7.415, 5.205, 13.56], [9.304, 9.105, 7.852], [6.905, 5.936, 5.846], [1.547, 9.244, 5.684], [5.449, 5.414, 8.096], [9.769, 4.477, 8.313], [0.288, 3.91, 7.213], [2.596, 6.413, 5.807], [0.55, 4.559, 13.015], [10.462, 9.365, 5.405], [8.17, 9.933, 10.032], [6.982, 0.121, 6.82], [8.647, 6.68, 16.204], [4.634, 3.337, 10.256], [2.14, 1.703, 5.695], [10.08, 7.038, 11.394], [3.437, 5.732, 11.784], [4.805, 9.402, 8.621], [7.857, 9.764, 5.751], [9.022, 3.31, 9.228], [2.031, 6.084, 11.143], [8.753, 5.523, 7.623], [1.642, 5.239, 5.209], [7.233, 3.627, 13.169], [5.622, 3.816, 5.945], [9.032, 7.354, 5.788], [8.516, 5.862, 6.059], [1.504, 3.324, 12.825], [4.952, 2.414, 6.293], [1.186, 1.143, 10.525], [9.152, 8.893, 6.217], [4.192, 6.049, 5.788], [2.104, 0.169, 5.143], [2.278, 7.878, 5.102], [9.487, 4.816, 5.198], [2.452, 1.82, 9.738], [1.865, 10.369, 11.298], [5.515, 5.344, 6.46], [2.284, 7.912, 8.185], [5.495, 9.755, 10.08], [2.138, 6.531, 7.362], [2.01, 1.713, 7.332], [9.098, 10.43, 8.803], [0.681, 6.562, 10.343], [2.889, 0.043, 12.589], [7.809, 3.135, 10.314], [3.814, 0.082, 8.211], [1.738, 9.137, 7.288], [0.147, 5.35, 9.389], [0.922, 2.297, 11.663], [4.628, 5.817, 10.621], [5.668, 3.292, 12.712], [6.841, 0.133, 10.664], [0.465, 4.179, 5.623], [3.65, 2.209, 5.346], [6.748, 10.329, 12.211], [7.244, 10.123, 23.853], [1.996, 3.112, 23.87], [7.382, 8.439, 19.683], [1.997, 10.117, 23.858], [4.44, 6.609, 23.919], [2.021, 8.479, 19.76], [5.869, 3.112, 22.379], [9.684, 3.116, 23.916], [7.244, 3.119, 23.846], [0.624, 10.117, 22.386], [9.686, 6.619, 23.91], [1.232, 6.614, 20.311], [3.556, 5.002, 18.671], [8.62, 10.104, 19.9], [0.805, 1.368, 18.277], [4.693, 3.196, 18.827], [7.466, 4.835, 19.744], [1.996, 6.619, 23.869], [4.44, 3.107, 23.914], [0.626, 3.118, 22.395], [1.948, 4.778, 19.81], [8.578, 3.108, 19.9], [10.009, 4.867, 22.101], [8.69, 1.444, 15.64], [2.033, 8.365, 21.907], [1.007, 7.857, 14.475], [8.664, 8.6, 17.864], [6.137, 10.069, 20.16], [7.281, 8.366, 21.902], [9.734, 6.609, 18.01], [10.007, 8.368, 22.095], [0.776, 10.144, 20.202], [2.036, 4.869, 21.914], [8.539, 8.367, 23.484], [3.288, 1.36, 23.492], [7.429, 1.351, 19.716], [3.44, 7.842, 18.528], [7.282, 4.875, 21.898], [2.2, 1.387, 19.763], [4.439, 10.109, 23.917], [8.602, 4.739, 17.938], [9.686, 10.117, 23.91], [8.536, 1.367, 23.481], [7.279, 1.368, 21.895], [6.024, 1.689, 18.305], [8.64, 6.652, 19.676], [10.008, 1.37, 22.097], [4.753, 1.36, 22.095], [3.315, 3.047, 20.259], [10.334, 10.323, 16.293], [4.758, 4.863, 22.104], [3.288, 8.359, 23.492], [6.098, 3.19, 20.326], [4.887, 6.545, 18.281], [8.536, 4.867, 23.484], [10.038, 10.141, 18.418], [5.87, 10.113, 22.384], [0.761, 3.13, 20.157], [1.859, 0.012, 13.876], [6.074, 6.606, 20.162], [2.032, 1.372, 21.907], [4.756, 8.361, 22.101], [10.06, 2.8, 16.326], [7.246, 6.618, 23.863], [6.22, 8.155, 17.969], [0.627, 6.618, 22.392], [5.875, 6.613, 22.389], [3.291, 4.86, 23.497], [9.961, 3.13, 18.33], [3.374, 1.896, 17.95], [3.248, 10.197, 19.677], [4.863, 6.199, 16.348], [6.915, 5.1, 15.961], [3.932, 9.357, 12.901], [3.768, 1.453, 12.22], [9.801, 6.325, 13.509], [1.848, 1.422, 15.992], [3.976, 6.554, 13.023], [0.597, 8.267, 18.315], [8.736, 1.352, 18.033], [6.08, 8.06, 14.883], [2.077, 2.718, 14.167], [3.298, 9.929, 16.202], [4.79, 10.202, 17.88], [3.36, 7.992, 15.029], [5.999, 8.267, 12.675], [0.018, 9.592, 14.368], [3.128, 4.029, 12.173], [6.97, 1.72, 10.212], [6.073, 4.704, 18.229], [7.68, 8.578, 15.986], [0.606, 4.992, 18.244], [7.303, 0.013, 16.087]]}, "structure_after_r2SCAN": {"cell_angstrom": [10.5, 10.5, 29.0], "elements": "Si O O Si O O O O O O O O O O Si O O O O Si O Si O Si O O O Si O O Si O Si Si O O O O O Si O O Si Si Si Si Si O O O O O O Si Si O O O Si Si Si Si O O O O O O Si Si O O O O Hf O O Hf Hf O O Hf O O O O O Hf Hf O O Hf Hf O O Hf O O O O O Hf O O O Hf Hf Hf O O Hf O O O Hf O O O O O O O O Hf O Hf Hf Hf Hf O O O O O O O O Hf Hf Hf Hf O O O La O O La La O O O O O O La La La Sn O O O Sn O O", "tags": "100111110011010010000000101011011001100100010100000110010011110011111001221221222221111112221121211121212221121212221122112211212111221212221111111111111111111111111", "positions_angstrom": [[5.3, 4.713, 9.595], [6.033, 1.217, 6.118], [3.886, 8.082, 8.433], [4.224, 2.88, 11.695], [9.366, 0.926, 13.708], [8.502, 8.587, 13.785], [10.393, 0.704, 9.419], [6.836, 4.432, 9.971], [4.447, 2.524, 7.844], [1.002, 2.716, 5.081], [7.253, 2.994, 14.467], [8.114, 3.211, 11.84], [8.086, 0.843, 7.803], [1.27, 7.814, 9.413], [3.244, 1.565, 8.374], [6.092, 9.52, 7.65], [7.215, 5.266, 13.26], [9.304, 9.105, 7.852], [6.905, 5.936, 5.846], [1.547, 9.244, 5.684], [5.449, 5.414, 8.096], [9.769, 4.477, 8.313], [0.288, 3.91, 7.213], [2.596, 6.413, 5.807], [0.437, 4.605, 12.84], [10.462, 9.365, 5.405], [8.163, 9.96, 10.043], [6.982, 0.121, 6.82], [8.504, 6.735, 15.853], [4.56, 3.325, 10.152], [2.14, 1.703, 5.695], [9.963, 7.083, 11.267], [3.357, 5.708, 11.705], [4.805, 9.402, 8.621], [7.857, 9.764, 5.751], [8.984, 3.314, 9.189], [1.967, 6.161, 11.117], [8.753, 5.523, 7.623], [1.642, 5.239, 5.209], [7.054, 3.667, 12.999], [5.622, 3.816, 5.945], [9.032, 7.354, 5.788], [8.516, 5.862, 6.059], [1.376, 3.362, 12.672], [4.952, 2.414, 6.293], [1.126, 1.179, 10.406], [9.152, 8.893, 6.217], [4.192, 6.049, 5.788], [2.104, 0.169, 5.143], [2.278, 7.878, 5.102], [9.487, 4.816, 5.198], [2.422, 1.891, 9.7], [1.804, 10.356, 11.073], [5.515, 5.344, 6.46], [2.284, 7.912, 8.185], [5.495, 9.727, 10.073], [2.138, 6.531, 7.362], [2.01, 1.713, 7.332], [9.074, 10.431, 8.789], [0.622, 6.595, 10.298], [2.745, 0.032, 12.416], [7.757, 3.124, 10.251], [3.814, 0.082, 8.211], [1.738, 9.137, 7.288], [0.157, 5.333, 9.375], [0.802, 2.306, 11.541], [4.555, 5.804, 10.56], [5.506, 3.306, 12.57], [6.819, 0.16, 10.647], [0.465, 4.179, 5.623], [3.65, 2.209, 5.346], [6.65, 10.387, 12.188], [6.786, 10.155, 23.467], [1.538, 3.144, 23.484], [6.954, 8.458, 19.336], [1.538, 10.148, 23.472], [3.981, 6.641, 23.533], [1.581, 8.516, 19.397], [5.41, 3.144, 21.993], [9.225, 3.148, 23.53], [6.785, 3.151, 23.46], [0.165, 10.149, 22.001], [9.227, 6.651, 23.524], [0.73, 6.637, 19.901], [3.138, 5.042, 18.347], [8.187, 10.152, 19.534], [0.379, 1.375, 17.939], [4.274, 3.24, 18.442], [7.036, 4.87, 19.358], [1.538, 6.651, 23.483], [3.982, 3.138, 23.528], [0.167, 3.15, 22.01], [1.519, 4.803, 19.441], [8.137, 3.127, 19.52], [9.551, 4.898, 21.715], [8.367, 1.466, 15.321], [1.574, 8.396, 21.521], [0.68, 7.92, 14.2], [8.247, 8.614, 17.558], [5.704, 10.103, 19.791], [6.822, 8.398, 21.516], [9.393, 6.616, 17.726], [9.549, 8.4, 21.709], [0.334, 10.167, 19.838], [1.577, 4.901, 21.528], [8.08, 8.399, 23.098], [2.83, 1.391, 23.106], [7.0, 1.386, 19.338], [3.004, 7.881, 18.191], [6.824, 4.906, 21.512], [1.785, 1.418, 19.4], [3.981, 10.141, 23.531], [8.214, 4.799, 17.605], [9.227, 10.149, 23.524], [8.077, 1.399, 23.095], [6.821, 1.399, 21.509], [5.612, 1.724, 17.93], [8.205, 6.688, 19.346], [9.55, 1.402, 21.711], [4.294, 1.392, 21.709], [2.888, 3.082, 19.883], [9.902, 10.276, 15.938], [4.299, 4.895, 21.718], [2.83, 8.391, 23.106], [5.65, 3.239, 19.936], [4.443, 6.595, 17.984], [8.077, 4.898, 23.098], [9.618, 10.176, 18.077], [5.412, 10.144, 21.998], [0.322, 3.166, 19.773], [1.6, 0.04, 13.588], [5.624, 6.613, 19.816], [1.574, 1.403, 21.521], [4.298, 8.392, 21.715], [9.771, 2.791, 15.991], [6.787, 6.65, 23.477], [5.791, 8.156, 17.666], [0.168, 6.649, 22.006], [5.416, 6.645, 22.003], [2.833, 4.892, 23.111], [9.545, 3.168, 17.964], [2.958, 1.911, 17.6], [2.806, 10.224, 19.329], [4.307, 6.298, 16.042], [6.435, 5.415, 15.564], [3.753, 9.326, 12.748], [3.654, 1.427, 12.102], [9.577, 6.301, 13.352], [1.503, 1.401, 15.716], [3.91, 6.483, 12.965], [0.195, 8.325, 17.934], [8.324, 1.383, 17.631], [6.034, 7.753, 14.686], [1.969, 2.767, 14.002], [2.948, 9.922, 15.888], [4.406, 10.212, 17.566], [2.968, 7.947, 14.789], [5.863, 8.283, 12.504], [-0.279, 9.66, 13.976], [2.993, 4.019, 12.01], [6.903, 1.72, 10.122], [5.648, 4.762, 17.821], [7.547, 8.64, 15.624], [0.234, 4.996, 17.845], [6.961, 0.006, 15.654]]}, "run_times": ["melt and quench of 2 cells with the learned potential PET-MAD, 64 runs (165 atoms): 2,073 to 5,273 s each on 4 vCPUs (AMD EPYC, Intel Xeon).", "r²SCAN relaxation, 128 runs (165 atoms): 131 to 2,076 s each on 16 vCPUs (AMD EPYC, Intel Xeon).", "HSE06 single point, 4 runs (165 atoms): 405 to 463 s each on 16 vCPUs (AMD EPYC)."]}